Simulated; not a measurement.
{"material": "amorphous Zn₀.₆Hf₀.₄O₁.₄ on Si", "family": "amorphous insulators on silicon, germanium and other cubic channels", "design": {"channel": "Si", "host": "Zn", "guest": "Hf", "share": 0.4, "nitrogen": 0}, "what": "one cell of amorphous Zn₀.₆Hf₀.₄O₁.₄", "formula": "Hf20Zn30O70", "method": "Quenched from the melt with the learned potential PET-MAD, which also gave the vibrations, and relaxed with its cell in r²SCAN (our DFT code). The gap with vibrations is from one snapshot, so its difference from the gap at rest is noisy. A gap is at Γ. It passes over one filled level for every 20 anions, and up to as many empty ones that are spread over fewer than ten atoms. The optical permittivity is from r²SCAN in VASP.", "check_against_measurements": {"summary": "This method failed its check, against internal photoemission from one group on 12 channels and photoemission from seven groups on silicon. Between channels, a change in the insulator's conduction edge over the channel's valence edge was 0.68 eV off (root mean square), where 0.5 was allowed and predicting no change gives 0.70. A change of insulator was 0.69 eV off for electrons, against 0.64, and 0.87 for holes, against 0.92. Without silica, both were about twice as far off as predicting no change. Against internal photoemission, the conduction edges of insulators other than silica lay 0.5 eV too low on silicon, on average, and 0.5 eV too high on germanium. Barriers for holes were 0.7 eV too high on average, and Al₂O₃'s and HfO₂'s on silicon 0.9 to 2.3 eV too high. Nine of the alloy channels weren't compared, SiGe among them. The channel's gap, which the barrier for electrons subtracts, is unchecked, as are the density, the permittivity and the bonds.", "properties": {}}, "caveats": ["By our own rule, a cell is partly crystallised if its cations' strongest Bragg peak is over half a perfect crystal's. Glassy ones have 0.15 to 0.4 of it, and some lie between.", "The hybrid's gaps of these glasses can miss those of real films by about 2 eV either way. Silica's is 9.9 eV against a measured 8.9 (Afanas'ev and Stesmans, 2000)."], "quench_ps": 15.0, "partly_crystallised": false, "density_g_cm3": 7.321, "optical_permittivity_zz": 3.998, "gap_ev": {"r2scan": 2.665, "hse06": 3.835, "dielectric_dependent_pbe0": 4.576, "dielectric_dependent_pbe0_with_vibrations": 4.462}, "cations": {"Hf": {"anions_around": 6.15, "median_bond_angstrom": 2.106}, "Zn": {"anions_around": 4.2, "median_bond_angstrom": 1.991}}, "largest_force_left_ev_angstrom": 0.049, "structure_from_learned_potential": {"lattice_angstrom": [[11.467, 0.0, 0.0], [0.0, 11.467, 0.0], [0.0, 0.0, 11.467]], "sites_fractional": [["Hf", 0.8927, 0.5609, 0.8877], ["O", 0.4222, 0.8421, 0.7422], ["Hf", 0.7386, 0.6149, 0.1989], ["O", 0.4306, 0.3476, 0.7412], ["O", 0.5817, 0.6876, 0.2543], ["O", 0.4467, 0.5435, 0.5948], ["O", 0.1276, 0.5603, 0.1573], ["Zn", 0.1193, 0.2441, 0.2497], ["O", 0.2921, 0.2037, 0.8685], ["Hf", 0.6469, 0.8761, 0.4634], ["O", 0.4505, 0.2519, 0.0193], ["Zn", 0.5473, 0.8331, 0.8639], ["O", 0.1139, 0.2404, 0.6933], ["O", 0.9244, 0.6483, 0.1724], ["Zn", 0.3844, 0.955, 0.389], ["O", 0.6791, 0.2013, 0.9478], ["O", 0.8256, 0.5171, 0.3167], ["O", 0.0001, 0.3627, 0.2273], ["O", 0.7299, 0.7911, 0.1257], ["O", 0.5935, 0.6823, 0.7751], ["O", 0.5343, 0.3368, 0.4524], ["O", 0.545, 0.44, 0.9388], ["O", 0.7741, 0.2205, 0.386], ["O", 0.201, 0.5883, 0.6083], ["O", 0.3197, 0.0689, 0.127], ["Hf", 0.0621, 0.7212, 0.0928], ["Zn", 0.1835, 0.7763, 0.431], ["O", 0.2796, 0.2961, 0.2465], ["Hf", 0.7893, 0.1674, 0.5539], ["Hf", 0.621, 0.3248, 0.0617], ["Zn", 0.4341, 0.6762, 0.3251], ["Zn", 0.1454, 0.4838, 0.0086], ["Zn", 0.4289, 0.9998, 0.6717], ["O", 0.4722, 0.8887, 0.517], ["Zn", 0.4091, 0.1884, 0.2069], ["O", 0.7829, 0.294, 0.1411], ["Zn", 0.9238, 0.3342, 0.0797], ["Zn", 0.2872, 0.8184, 0.8537], ["O", 0.1385, 0.1851, 0.4229], ["O", 0.8015, 0.0926, 0.7249], ["O", 0.6051, 0.7177, 0.5465], ["Hf", 0.057, 0.0267, 0.393], ["Hf", 0.4133, 0.0826, 0.9655], ["O", 0.6645, 0.0448, 0.5125], ["Zn", 0.5455, 0.4118, 0.304], ["O", 0.1767, 0.4956, 0.3659], ["O", 0.9539, 0.0982, 0.5288], ["O", 0.5715, 0.2401, 0.2113], ["Zn", 0.7748, 0.9335, 0.7387], ["O", 0.3188, 0.6494, 0.8431], ["Hf", 0.0129, 0.5323, 0.3037], ["O", 0.9783, 0.4278, 0.4641], ["O", 0.7815, 0.8438, 0.5992], ["O", 0.6313, 0.4723, 0.1732], ["Hf", 0.2957, 0.5088, 0.488], ["Hf", 0.3803, 0.3749, 0.9112], ["Zn", 0.3609, 0.6464, 0.0113], ["Zn", 0.9646, 0.9876, 0.1243], ["Zn", 0.1363, 0.9293, 0.6611], ["Hf", 0.2545, 0.9121, 0.1621], ["O", 0.7029, 0.5004, 0.5748], ["O", 0.335, 0.7051, 0.4655], ["Zn", 0.0661, 0.3546, 0.8015], ["Zn", 0.6051, 0.5946, 0.9256], ["Hf", 0.8829, 0.4661, 0.6066], ["O", 0.8931, 0.2947, 0.6362], ["O", 0.6556, 0.2583, 0.6458], ["O", 0.6184, 0.9318, 0.2979], ["O", 0.1396, 0.7863, 0.7603], ["O", 0.763, 0.5877, 0.0077], ["O", 0.4288, 0.151, 0.5948], ["O", 0.7011, 0.9083, 0.8856], ["O", 0.4155, 0.1157, 0.3637], ["O", 0.7977, 0.0333, 0.1367], ["O", 0.0432, 0.0961, 0.2271], ["O", 0.0691, 0.8808, 0.5197], ["O", 0.3259, 0.4832, 0.049], ["O", 0.211, 0.4387, 0.8516], ["Zn", 0.8354, 0.3521, 0.31], ["Zn", 0.9975, 0.8382, 0.8402], ["O", 0.8566, 0.7288, 0.8134], ["Zn", 0.7247, 0.1526, 0.2364], ["Zn", 0.3026, 0.2322, 0.4125], ["Zn", 0.7969, 0.7945, 0.9723], ["O", 0.0364, 0.002, 0.7961], ["O", 0.0419, 0.6939, 0.3806], ["Zn", 0.5417, 0.1608, 0.4671], ["Zn", 0.9741, 0.1286, 0.7044], ["O", 0.8902, 0.6443, 0.5764], ["O", 0.4055, 0.5108, 0.332], ["O", 0.3961, 0.836, 0.2401], ["O", 0.2429, 0.7587, 0.0668], ["O", 0.5125, 0.7304, 0.0067], ["O", 0.9567, 0.8514, 0.0039], ["O", 0.2825, 0.3417, 0.5438], ["O", 0.9129, 0.9326, 0.3579], ["O", 0.0056, 0.5057, 0.7383], ["Hf", 0.304, 0.227, 0.6819], ["Hf", 0.9178, 0.7824, 0.4675], ["O", 0.2809, 0.9589, 0.9427], ["O", 0.7696, 0.7636, 0.376], ["Zn", 0.6954, 0.0409, 0.9992], ["O", 0.9834, 0.4043, 0.948], ["Hf", 0.1652, 0.6048, 0.7709], ["O", 0.0571, 0.6353, 0.9307], ["Hf", 0.4485, 0.7205, 0.6129], ["Hf", 0.7329, 0.6681, 0.6668], ["Zn", 0.279, 0.4647, 0.2194], ["Hf", 0.5598, 0.4005, 0.6079], ["O", 0.2554, 0.043, 0.6878], ["O", 0.7825, 0.5176, 0.7667], ["O", 0.2185, 0.9351, 0.3497], ["O", 0.5072, 0.0633, 0.8176], ["O", 0.0858, 0.872, 0.1798], ["Hf", 0.557, 0.836, 0.1549], ["Zn", 0.1836, 0.0646, 0.8485], ["O", 0.5347, 0.9812, 0.0498], ["Zn", 0.7889, 0.8981, 0.2496], ["Zn", 0.0542, 0.2864, 0.5275], ["Zn", 0.6442, 0.1673, 0.7868]]}, "structure_after_r2scan": {"lattice_angstrom": [[11.606, 0.107, 0.117], [0.107, 11.351, 0.016], [0.117, 0.016, 11.454]], "sites_fractional": [["Hf", 0.898, 0.5669, 0.8879], ["O", 0.4182, 0.8299, 0.7314], ["Hf", 0.7396, 0.6177, 0.2066], ["O", 0.4297, 0.3514, 0.7389], ["O", 0.5822, 0.6959, 0.2628], ["O", 0.4501, 0.5439, 0.5805], ["O", 0.1258, 0.5551, 0.1626], ["Zn", 0.1202, 0.2432, 0.2448], ["O", 0.2987, 0.2004, 0.867], ["Hf", 0.6442, 0.8734, 0.4608], ["O", 0.454, 0.2519, 0.015], ["Zn", 0.5505, 0.8458, 0.8575], ["O", 0.1161, 0.2407, 0.6916], ["O", 0.9235, 0.6457, 0.1766], ["Zn", 0.3797, 0.958, 0.3801], ["O", 0.6787, 0.2038, 0.9414], ["O", 0.8233, 0.5127, 0.3204], ["O", 0.9963, 0.3594, 0.2265], ["O", 0.7293, 0.7929, 0.1284], ["O", 0.6153, 0.6941, 0.794], ["O", 0.5393, 0.3364, 0.4514], ["O", 0.5442, 0.4467, 0.9396], ["O", 0.7709, 0.2144, 0.3865], ["O", 0.2223, 0.5981, 0.6129], ["O", 0.3198, 0.0711, 0.1262], ["Hf", 0.0606, 0.7203, 0.0999], ["Zn", 0.176, 0.7762, 0.4223], ["O", 0.2767, 0.2954, 0.2424], ["Hf", 0.7855, 0.1614, 0.5553], ["Hf", 0.6221, 0.3278, 0.0583], ["Zn", 0.4277, 0.6755, 0.3083], ["Zn", 0.1458, 0.4845, 0.0091], ["Zn", 0.4261, 0.9925, 0.67], ["O", 0.4675, 0.8866, 0.5031], ["Zn", 0.4106, 0.1897, 0.2042], ["O", 0.7796, 0.2952, 0.1388], ["Zn", 0.9208, 0.3356, 0.0791], ["Zn", 0.2914, 0.8168, 0.85], ["O", 0.1386, 0.1814, 0.4178], ["O", 0.8001, 0.0789, 0.7211], ["O", 0.6, 0.7188, 0.5524], ["Hf", 0.0536, 0.0264, 0.3884], ["Hf", 0.4128, 0.0812, 0.9679], ["O", 0.6612, 0.0412, 0.515], ["Zn", 0.5454, 0.4106, 0.3006], ["O", 0.1706, 0.4916, 0.3737], ["O", 0.9561, 0.1048, 0.5283], ["O", 0.5688, 0.2458, 0.2089], ["Zn", 0.7843, 0.9169, 0.745], ["O", 0.3166, 0.6454, 0.8507], ["Hf", 0.0089, 0.5266, 0.3084], ["O", 0.9727, 0.4179, 0.4655], ["O", 0.7777, 0.8402, 0.5958], ["O", 0.6319, 0.4795, 0.171], ["Hf", 0.2965, 0.5064, 0.4823], ["Hf", 0.3839, 0.3789, 0.911], ["Zn", 0.3636, 0.6494, 0.0156], ["Zn", 0.9632, 0.9899, 0.1225], ["Zn", 0.1343, 0.9329, 0.6577], ["Hf", 0.2497, 0.9131, 0.1587], ["O", 0.7024, 0.497, 0.5838], ["O", 0.3274, 0.7057, 0.4482], ["Zn", 0.0707, 0.3553, 0.8031], ["Zn", 0.6093, 0.6025, 0.9385], ["Hf", 0.8845, 0.4625, 0.6137], ["O", 0.8865, 0.2891, 0.6474], ["O", 0.6532, 0.2525, 0.6474], ["O", 0.6212, 0.9396, 0.2976], ["O", 0.1428, 0.79, 0.7616], ["O", 0.7687, 0.5922, 0.0095], ["O", 0.433, 0.1476, 0.6022], ["O", 0.7066, 0.9104, 0.8933], ["O", 0.4161, 0.1193, 0.3633], ["O", 0.7989, 0.036, 0.1373], ["O", 0.0433, 0.0967, 0.2218], ["O", 0.0643, 0.8809, 0.5196], ["O", 0.324, 0.4839, 0.0485], ["O", 0.2132, 0.4361, 0.8518], ["Zn", 0.8347, 0.3462, 0.3115], ["Zn", 0.0034, 0.8449, 0.8456], ["O", 0.8684, 0.7368, 0.813], ["Zn", 0.719, 0.1522, 0.2379], ["Zn", 0.297, 0.2323, 0.4071], ["Zn", 0.8003, 0.794, 0.9754], ["O", 0.0388, 0.0105, 0.8006], ["O", 0.0377, 0.693, 0.3779], ["Zn", 0.539, 0.1591, 0.4678], ["Zn", 0.9674, 0.1338, 0.71], ["O", 0.8872, 0.6399, 0.5728], ["O", 0.4011, 0.5085, 0.3239], ["O", 0.3955, 0.8431, 0.2335], ["O", 0.2398, 0.7536, 0.0769], ["O", 0.5087, 0.7402, 0.0109], ["O", 0.9581, 0.8518, 0.009], ["O", 0.2877, 0.3394, 0.541], ["O", 0.9069, 0.9375, 0.3623], ["O", 0.0128, 0.5085, 0.7355], ["Hf", 0.3046, 0.2282, 0.682], ["Hf", 0.9145, 0.7829, 0.4692], ["O", 0.2819, 0.9548, 0.9467], ["O", 0.7717, 0.7612, 0.3728], ["Zn", 0.7003, 0.045, 0.0011], ["O", 0.9878, 0.4066, 0.9498], ["Hf", 0.1693, 0.6067, 0.7733], ["O", 0.0607, 0.6372, 0.9348], ["Hf", 0.4341, 0.7221, 0.5913], ["Hf", 0.7282, 0.6662, 0.6651], ["Zn", 0.2731, 0.4656, 0.2179], ["Hf", 0.5596, 0.399, 0.6073], ["O", 0.2558, 0.0408, 0.6864], ["O", 0.7912, 0.5207, 0.7698], ["O", 0.2153, 0.9364, 0.3468], ["O", 0.5097, 0.0357, 0.8211], ["O", 0.0829, 0.8726, 0.1851], ["Hf", 0.5592, 0.844, 0.1553], ["Zn", 0.1873, 0.0636, 0.8485], ["O", 0.5394, 0.9952, 0.0584], ["Zn", 0.7903, 0.9, 0.2498], ["Zn", 0.0488, 0.2751, 0.5282], ["Zn", 0.6442, 0.1519, 0.7851]]}, "run_times": ["r²SCAN and HSE06 on the channel's crystal in our DFT code (8 atoms): 26 s on 16 vCPUs (Intel Xeon).", "melt, quench and vibrations of the glass with PET-MAD, 6 runs (120 atoms): 1,424 to 3,411 s each on 4 vCPUs (AMD EPYC, Intel Xeon).", "r²SCAN relaxation of the glass in our DFT code, 6 runs (120 atoms): 256 to 557 s each on 16 vCPUs (AMD EPYC, Intel Xeon).", "levels of the glass in our DFT code, once with HSE06 and twice with dielectric-dependent PBE0, 6 runs (120 atoms): 662 to 1,218 s each on 16 vCPUs (AMD EPYC, Intel Xeon).", "melt and quench of the insulator on the channel with PET-MAD, 10 runs (236 atoms): 957 to 4,387 s each on 16 vCPUs (AMD EPYC, Intel Xeon).", "r²SCAN relaxation of the stack in our DFT code, 10 runs (236 atoms): 171 to 645 s each on 16 vCPUs (AMD EPYC, Intel Xeon)."]}